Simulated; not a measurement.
{"formula": "Ba3P6O6N8", "space_group": "P-3", "property": "point defect", "of": {"defect": "N vacancy", "site": ["N", "6g", 0.0229, 0.3283, 0.4019]}, "method": {"name": "HSE06 supercell at one k-point, with the atoms held where r²SCAN left them after a search in PBEsol, and corrected for its size", "program": "VASP 6.6.1, with our DFT code for the band gap and the permittivities, and pydefect 0.10.1 for the correction", "known_error": "Seven anion vacancies' levels were 0.5 eV from measured ones on average; it binds localised holes less deeply than our study in r²SCAN, by up to 2 eV in the widest gaps."}, "notes": ["VASP then ran HSE06 on six of the defect's structures and on the perfect cell, with the atoms held. Those are the states that were stable in r²SCAN or might become so, and the hybrid hasn't tested any other charge. The valence-band top is the perfect cell's highest level, moved by r²SCAN's step from its k-point to the true top, and the gap of 6.0 eV is HSE06's by our DFT code.", "Only the nearest neighbours are listed, so longer bonds may be left out.", "The remaining notes are on the crystal's structure and ground state.", "The gap in r²SCAN is typically 20 to 30% too narrow, by our tests."], "caution": "Some of these results are doubtful; see the notes after them.", "structure": {"cell": {"a": 7.419, "c": 6.333}, "sites": [["Ba", "1a", 0, 0, 0], ["Ba", "2d", "1/3", "2/3", 0.1146], ["P", "6g", 0.1763, 0.4002, 0.6027], ["O", "6g", 0.0772, 0.3679, 0.8211], ["N", "2d", "1/3", "2/3", 0.5724], ["N", "6g", 0.0229, 0.3283, 0.4019]], "relaxed_in": "r²SCAN", "starting_structure": "a measured one from the Crystallography Open Database"}, "values": {"host_band_gap_eV": 6.03, "stable_charges": [1, -1, -2, -3], "further_charges_may_be_stable": true, "transition_levels": [{"charges": "+1/-1", "above_valence_band_eV": 2.95, "below_conduction_band_eV": 3.08}, {"charges": "-1/-2", "above_valence_band_eV": 4.55, "below_conduction_band_eV": 1.48}, {"charges": "-2/-3", "above_valence_band_eV": 5.04, "below_conduction_band_eV": 0.98}]}, "ground_state": {"method": "r²SCAN", "program": "our DFT code", "energy_above_hull_meV_per_atom": 0, "magnetic_order": "none"}, "notes_on_the_results": {"notes": ["Charges from +3 to −3 were calculated, in a supercell of 69 atoms whose images lie 9.8 Å apart. There, at one mean-value k-point, away from Γ, VASP relaxed 20 defect structures with PBEsol, and then, with r²SCAN, the best at each charge that the defect held. A relaxation stops, often at its first step in the second functional, once it is predicted to gain under 4 meV more in the first or 8 meV in the second, and that gain is counted. One that runs out of steps may have up to 50 meV left. The size correction (after Kumagai and Oba) uses a static permittivity of 9.9 to 11.0 by axis. Of two sites it is on the one that is lowest at a charge of +3, by 0.70 eV in PBEsol. Its other charges were started only there, and on another site its levels may differ.", "As the Fermi level rises through the gap, the defect's charge seems to go from +1 to −1, then −2, then −3. (+1/−1) lies 2.95 eV above the valence-band top and 3.08 eV below the conduction-band bottom. It takes more than one electron at once (negative U), and there the charge 0 lies 0.14 eV higher. (−1/−2) lies 4.55 eV above the valence-band top and 1.48 eV below the conduction-band bottom. (−2/−3) lies 5.04 eV above the valence-band top and 0.98 eV below the conduction-band bottom.", "Counting from the valence-band top, the study from r²SCAN's energies, in the same gap, has (+1/0) at 2.90 eV; (0/−1) at 3.07 eV; (−1/−2) at 4.42 eV; (−2/−3) at 5.08 eV. That study's energy at a charge of 0 isn't plain r²SCAN's, whose self-interaction tends to spread a carrier. The trapped hole's energy is taken from its orbital, as calculated in the same structure without that carrier.", "At a charge of +1, its 2 nearest P (at first 1.60 Å away) move by up to 0.3 Å inwards. At a charge of −1, its 2 nearest P (at first 1.60 Å away) move about 0.05 Å outwards. At a charge of −2, with one unpaired electron and 57% of the atoms' spin on one P, its 2 nearest P (at first 1.60 Å away) move about 0.05 Å inwards. At a charge of −3, one P atom nearby moves 1.0 Å, and then has 1 O at 1.70 Å and 1 N at 1.79 Å.", "With self-interaction taken out, the study in r²SCAN traps a hole 3.07 eV from the valence-band top, at a charge of 0. Methods can differ by half an eV or more on such a carrier, even on one structure.", "The study in r²SCAN has these doubts, which the hybrid hasn't tested. With the Fermi level at the valence-band top, O on N's site and a distant vacancy of O together cost 1.6 eV less, so there this vacancy may turn into such a pair. A separate search, for the crystal's doping limits, found this defect lower, with a formation energy at the valence-band top of 20.02 eV at a charge of −4, though perhaps on another site. So a stable charge or a level may be missing or wrong here.", "In the study in r²SCAN, the last electron at a charge of −3 is bound hardly more deeply, if at all, than one that traps itself in the perfect crystal, which gains 1.42 eV with its self-interaction avoided. So it may belong or pass to the host, and that charge may not be stable. HSE06 often makes so wide a gap too narrow, by a few tenths of an eV or, in the widest, by over 2 eV, so levels may lie further from one edge or both than is given, and one just inside the true gap may be missed."]}, "run_times": {"this_property": ["Our DFT code, r²SCAN single point (23 atoms, 36 k-points): 11 s on 4 vCPUs (AMD EPYC).", "Our DFT code, HSE06 single point with band energies (23 atoms, 18 k-points, bands at 2 k-points): 61 s on 16 vCPUs (AMD EPYC).", "Our DFT code, r²SCAN single point with band energies (23 atoms, 80 k-points, bands at 4 k-points): 15 s on 4 vCPUs (AMD EPYC).", "Our DFT code, r²SCAN DFPT Γ-point phonons, permittivity and Born charges with their ground state (23 atoms, 36 k-points, further k-points of its own for the field's response): 33 s on 16 vCPUs (AMD EPYC).", "pydefect, finite-size charge corrections, 30 runs: 2 to 3 s each on 4 vCPUs, summing to 70 s.", "Its runs, timed or not, include those on the perfect crystal, and the semilocal search for the defect's structures."]}}